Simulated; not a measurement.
{"material": "amorphous Ta₂O₅", "defect": "interstitial Mg", "method": "These results are calculated by density functional theory, in the hybrid HSE06 unless a key names another functional. The film is modelled by 6 periodic cells, with no surface, which were chosen from 8 for a low energy and a wide gap. First the learned potential PET-MAD-S 1.6 quenched them from the melt at about 70 K/ps, with springs to keep hot anions from pairing. r²SCAN then aged each by keeping whichever of over 100 local disturbances lowered it, and r²SCAN+rVV10 relaxed it to zero stress. Plain r²SCAN then relaxed its atoms once more. Each site is a random hollow of a cell. The film only relaxes about the defect, and isn't melted or annealed with it, so an impurity that was there during growth may be bonded otherwise. The search can move the defect by a bond or more, and to another place at each charge. Our plane-wave PAW DFT code relaxed each charge at fixed volume and spin, first in r²SCAN (500 eV) from distorted starts and from the neighbouring charges' structures, and then in HSE06 (450 eV) from the best of those, at Γ. Spin–orbit coupling and zero-point motion are left out. Charged cells have Kumagai and Oba's correction, and vertical levels that of Gake et al., both in our own code, with the film's dielectric constants from perturbation theory in r²SCAN, at Γ in one to three of its cells.", "known_error": "In our tests, mostly on vacancies, H and main-group guests in oxides and nitrides, a site's thermodynamic level in HSE06 moved by 0.05 eV in VASP at the same structures (root mean square), by 0.2 in a cell four times as large, and by 0.2 with 60% more starts, which moved a mean of six sites by 0.1. Most hardly moved, and a few by 1 eV or more. Those starts moved HSE06's vertical levels by 0.4 eV, and formation energies in both HSE06 and r²SCAN by 0.2, apart from two sites in Si₃N₄. Where we compared them, HSE06's gaps of such cells lay from about 1.5 eV under measured ones (SiO₂ and AlN) to about 1 over (Nb₂O₅), so whether a level near an edge is in a real film's gap isn't settled.", "check_against_measurements": "In HSE06, eleven vertical levels in amorphous oxides were 0.9 eV from measured absorption, photoemission and detrapping energies (root mean square), which misses our bar of 0.6, though an absorption also has the attraction that these leave out. The error in a change was 1.2 eV, against 2.1 for predicting none. HSE06's thermodynamic levels in two silicate glasses failed against redox potentials in melts: under 80% of pairs were in order, and changes were worse than predicting none. A melt compensates each charge and these cells don't, and the errors follow the defect's charge, by about 1 eV for each unit.", "definitions": "A level is the Fermi level at which two relaxed charges are equal in energy, whatever barrier lies between them. A vertical level keeps the atoms of its first charge, and has no attraction between electron and hole. Each method's edges are its own highest filled and lowest empty levels of the same cell with nothing added. They can be tail states, and they and the film's own traps can lie on the miscoordinated atoms that a fast quench leaves. U is the level at which a charge gains an electron less that at which it loses one. It is given only at sites where every carrier is on or beside the defect, and the spin on the Mg changes in both steps with no bond between anions made or broken, so its mean needn't be the difference of the mean levels. A carrier counts as spread if under about half of it lies in a sphere of 15 atoms' volume. So small a cell can't hold a shallow, hydrogen-like state. A state with no unpaired electron is spin-restricted. Each method has its own state of each charge, which is the lowest that it found, except that one with a spread carrier has to be 0.7 eV lower to count, and one with a carrier trapped elsewhere 0.5 eV. Charges that weren't tried can be lower, as the film itself can trap further carriers. A bond is any contact within 0.45 Å of the covalent radii's sum that no third atom bridges at over 80°. Formation energies have the Fermi level at the method's own valence edge, and exchange atoms with hcp Mg. They leave out what the glass itself gained, where undoing the defect shows a gain. If the Mg held all the change, its formal valence would be the charge. An atom's spin or share is that in its Voronoi cell.", "charges_tried": ["+2", "+1", "0"], "site": "4 of 6", "place_angstrom": [9.2, 1.04, 7.87], "the_host_cells_atoms_by_number_of_bonds_in_r2scan": {"O": {"2": 60, "3": 15}, "Ta": {"4": 1, "5": 14, "6": 14, "7": 1}}, "structure_before_relaxing_made_from_the_r2scan_host": {"lattice_angstrom": [[11.385, -0.149, 0.019], [-0.15, 11.592, -0.033], [0.018, -0.032, 11.585]], "positions_angstrom": {"O1": [10.08, 2.67, 7.03], "O2": [6.6, 0.81, 3.03], "O3": [1.36, 6.99, 7.25], "O4": [3.78, 0.42, 7.86], "O5": [0.48, 7.33, 9.8], "O6": [8.26, 4.22, 11.68], "O7": [0.49, 2.14, 9.58], "O8": [6.89, 9.37, 9.47], "O9": [7.6, 3.61, 7.08], "O10": [2.51, 10.36, 0.51], "O11": [4.69, 9.65, 7.81], "O12": [7.02, 8.35, 1.96], "O13": [11.04, 9.82, 5.12], "O14": [7.84, -1.3, 3.63], "O15": [6.18, 9.3, 5.57], "O16": [6.3, 3.47, 1.63], "O17": [4.39, 12.11, 4.33], "O18": [3.3, 6.65, 11.03], "O19": [7.62, 5.57, 5.23], "O20": [2.9, 8.93, 9.8], "O21": [3.16, 3.26, 3.51], "O22": [10.96, 4.2, 2.57], "O23": [5.86, 11.61, 6.14], "O24": [5.0, 9.76, 3.15], "O25": [5.49, 5.91, 6.39], "O26": [0.71, 3.21, 4.6], "O27": [2.99, 5.38, 8.45], "O28": [10.39, 6.23, 0.28], "O29": [1.05, 8.03, 0.74], "O30": [7.23, 1.32, 10.94], "O31": [9.91, 0.61, 10.91], "O32": [1.83, 5.92, 3.08], "O33": [3.13, 7.97, 2.15], "O34": [2.7, 1.44, 5.53], "O35": [10.83, 11.57, 8.2], "O36": [8.93, 3.02, 9.53], "O37": [5.44, 6.15, 1.56], "O38": [9.92, 4.56, 5.12], "O39": [10.57, 9.06, 7.38], "O40": [4.81, 8.71, 12.05], "O41": [4.74, -0.13, -0.85], "O42": [8.76, 2.34, 4.22], "O43": [1.4, 4.73, 10.34], "O44": [5.26, 4.44, 10.68], "O45": [5.44, 7.28, 4.06], "O46": [7.19, 8.03, 7.38], "O47": [10.53, 6.99, 5.65], "O48": [8.61, 5.39, 2.57], "O49": [8.7, 2.24, 1.59], "O50": [7.46, 10.57, 0.38], "O51": [10.63, 3.26, 0.09], "O52": [1.69, 3.47, 1.33], "O53": [5.51, 6.9, 9.08], "O54": [4.97, 2.94, 6.67], "O55": [10.93, 4.89, 8.23], "O56": [8.29, 5.77, 8.56], "O57": [1.56, 8.15, 4.63], "O58": [6.59, 11.63, 8.61], "O59": [1.82, 9.71, 7.11], "O60": [1.99, 11.42, 9.68], "O61": [3.05, 2.33, 10.8], "O62": [9.18, 7.98, 10.01], "O63": [1.12, 0.97, 0.16], "O64": [9.67, 8.7, 1.1], "O65": [7.14, 6.5, 11.04], "O66": [0.72, 9.73, 2.76], "O67": [3.63, 1.03, 1.75], "O68": [6.24, 3.42, 4.28], "O69": [1.26, 0.86, 3.19], "O70": [10.63, 0.6, 5.22], "O71": [8.32, 10.63, 6.8], "O72": [10.82, 6.96, 3.08], "O73": [11.19, 9.85, 10.6], "O74": [8.25, 7.74, 4.51], "O75": [9.77, 11.05, 2.4], "Ta76": [10.14, 10.75, 6.67], "Ta77": [4.39, 1.2, 6.33], "Ta78": [9.17, 4.08, 8.09], "Ta79": [6.02, 10.81, 4.24], "Ta80": [3.07, 0.58, 0.01], "Ta81": [1.41, 4.15, 3.03], "Ta82": [7.3, 2.46, 2.95], "Ta83": [11.18, 10.98, 3.55], "Ta84": [1.27, 3.03, 11.06], "Ta85": [6.26, 4.25, 5.96], "Ta86": [4.24, 5.78, 9.75], "Ta87": [8.92, 2.14, 11.29], "Ta88": [6.42, 4.98, 0.48], "Ta89": [9.8, 4.78, 1.17], "Ta90": [3.02, 1.44, 3.56], "Ta91": [6.43, 11.18, 10.41], "Ta92": [1.08, 5.91, 8.8], "Ta93": [5.16, 7.96, 2.25], "Ta94": [10.33, 2.7, 5.2], "Ta95": [8.29, 9.75, 1.81], "Ta96": [1.19, 7.81, 2.8], "Ta97": [0.49, 8.29, 6.22], "Ta98": [10.72, 8.1, 11.14], "Ta99": [2.96, 10.22, 8.42], "Ta100": [6.54, 9.98, 7.49], "Ta101": [7.51, 7.32, 9.38], "Ta102": [2.94, 8.55, 11.71], "Ta103": [0.22, 0.26, 10.04], "Ta104": [6.63, 7.31, 5.51], "Ta105": [9.4, 6.22, 4.26], "Mg106": [9.2, 1.04, 7.87]}}, "gap_in_hse06_ev": 5.05, "gap_in_r2scan_ev": 3.94, "levels": [{"charges": "+2/+1", "above_valence_edge_in_hse06_ev": 4.4, "below_conduction_edge_in_hse06_ev": 0.65, "above_valence_edge_in_r2scan_ev": 3.53, "notes_on_hse06": ["Here a carrier lies mainly on the film's atoms beyond the defect's first neighbours at charge +1, in a trap that the film has anyway or that the defect made."]}, {"charges": "+1/0", "above_valence_edge_in_hse06_ev": 4.33, "below_conduction_edge_in_hse06_ev": 0.72, "above_valence_edge_in_r2scan_ev": 3.65, "notes_on_hse06": ["Here a carrier lies mainly on the film's atoms beyond the defect's first neighbours at charge +1 and 0, in a trap that the film has anyway or that the defect made."]}, {"charges": "+2/0", "above_valence_edge_in_hse06_ev": 4.37, "below_conduction_edge_in_hse06_ev": 0.68, "above_valence_edge_in_r2scan_ev": 3.59, "notes_on_hse06": ["Here a carrier lies mainly on the film's atoms beyond the defect's first neighbours at charge 0, in a trap that the film has anyway or that the defect made."]}], "states_in_hse06": [{"charge": "+2", "unpaired_electrons": 0, "lowest_of_the_charges_tried_at_fermi_levels": "below 4.37 eV", "formation_energy_in_r2scan_ev": -7.69, "correction_included_in_hse06_ev": 0.53, "bonds_of_the_added_Mg": "O at 2.01, O at 2.09, O at 2.13, O at 2.18, O at 2.18 Å", "unpaired_electrons_tried_in_either_method": [0], "starts": {"HSE06": 1, "r²SCAN": 9}, "largest_force_ev_per_angstrom": 0.02, "relaxed_positions_of_atoms_that_moved_over_0.15_angstrom": {"O1": [9.61, 2.24, 7.0], "O5": [0.41, 7.2, 9.82], "O9": [7.37, 3.41, 7.12], "O19": [7.6, 5.58, 5.39], "O23": [6.02, 11.88, 6.13], "O26": [0.62, 3.28, 4.72], "O35": [11.02, 11.52, 8.18], "O36": [8.9, 3.13, 9.38], "O38": [9.73, 4.43, 5.73], "O42": [8.86, 2.42, 4.1], "O48": [8.63, 5.23, 2.77], "O54": [4.79, 2.99, 6.56], "O55": [10.97, 4.68, 8.2], "O56": [8.27, 5.77, 8.39], "O58": [6.72, 11.73, 8.59], "O71": [8.37, 10.91, 6.86], "Ta78": [9.16, 4.17, 7.85], "Ta87": [8.95, 2.27, 11.14], "Ta105": [9.37, 6.13, 4.44], "Mg106": [7.75, 1.32, 7.25]}}, {"charge": "+1", "unpaired_electrons": 1, "carriers": "some trapped elsewhere in the film", "formation_energy_in_r2scan_ev": -4.16, "correction_included_in_hse06_ev": 0.23, "bonds_of_the_added_Mg": "O at 2.00, O at 2.07, O at 2.08, O at 2.19, O at 2.25 Å", "atoms_with_most_spin": [{"atom": "Ta78", "spin": 0.53, "from_the_added_atom_angstrom": 3.2, "bonds": "O at 1.92, O at 1.96, O at 1.97, O at 2.12, O at 2.17, O at 2.25 Å"}, {"atom": "Ta87", "spin": 0.11, "from_the_added_atom_angstrom": 4.0, "bonds": "O at 1.87, O at 1.88, O at 1.96, O at 2.03, O at 2.06, O at 2.25 Å"}], "unpaired_electrons_tried_in_either_method": [1], "starts": {"HSE06": 2, "r²SCAN": 21}, "largest_force_ev_per_angstrom": 0.012, "relaxed_positions_of_atoms_that_moved_over_0.15_angstrom": {"O1": [9.63, 2.27, 6.98], "O5": [0.39, 7.19, 9.84], "O9": [7.32, 3.37, 7.12], "O19": [7.62, 5.58, 5.42], "O23": [6.02, 11.87, 6.15], "O28": [10.3, 6.2, 0.44], "O31": [9.85, 0.68, 10.75], "O34": [2.64, 1.27, 5.46], "O35": [11.02, 11.51, 8.19], "O36": [8.89, 3.08, 9.36], "O38": [9.79, 4.46, 5.65], "O42": [8.87, 2.39, 4.1], "O48": [8.63, 5.21, 2.78], "O49": [8.72, 2.5, 1.48], "O52": [1.62, 3.35, 1.4], "O54": [4.75, 3.0, 6.5], "O55": [11.01, 4.7, 8.18], "O58": [6.73, 11.75, 8.61], "O65": [7.03, 6.56, 10.95], "O71": [8.39, 10.93, 6.87], "Ta78": [9.15, 4.22, 7.79], "Ta82": [7.35, 2.57, 2.84], "Ta87": [8.94, 2.3, 11.06], "Ta105": [9.39, 6.12, 4.43], "Mg106": [7.79, 1.36, 7.32]}}, {"charge": "0", "unpaired_electrons": 0, "carriers": "some trapped elsewhere in the film", "lowest_of_the_charges_tried_at_fermi_levels": "above 4.37 eV", "formation_energy_in_r2scan_ev": -0.51, "bonds_of_the_added_Mg": "O at 1.96, O at 1.97, O at 2.03, O at 2.20, O at 2.32 Å", "trapped_pairs": [{"what": "a pair of electrons", "mainly_on": [{"atom": "Ta78", "share": 0.34, "from_the_added_atom_angstrom": 2.9, "bonds": "O at 1.93, O at 2.04, O at 2.09, O at 2.10, O at 2.14, O at 2.26 Å"}, {"atom": "Ta85", "share": 0.27, "from_the_added_atom_angstrom": 3.7, "bonds": "O at 1.90, O at 1.93, O at 1.93, O at 2.04, O at 2.09 Å"}]}], "other_minima": [{"uncorrected_energy_over_this_in_hse06_ev": 0.34, "unpaired_electrons": 2, "carriers": "some away from the defect"}], "unpaired_electrons_tried_in_either_method": [0, 2], "starts": {"HSE06": 3, "r²SCAN": 32}, "largest_force_ev_per_angstrom": 0.041, "relaxed_positions_of_atoms_that_moved_over_0.15_angstrom": {"O1": [9.61, 2.33, 6.93], "O2": [6.76, 0.85, 2.96], "O5": [0.33, 7.19, 9.79], "O6": [8.18, 4.33, 11.54], "O9": [7.18, 3.16, 7.54], "O17": [4.53, 12.26, 4.28], "O19": [7.59, 5.65, 5.08], "O25": [5.68, 5.94, 6.47], "O31": [9.85, 0.66, 10.76], "O35": [10.99, 11.51, 8.19], "O36": [8.86, 2.92, 9.29], "O38": [9.71, 4.47, 5.55], "O42": [9.09, 2.3, 3.93], "O49": [8.74, 2.54, 1.45], "O54": [4.89, 2.98, 6.51], "O55": [10.88, 4.79, 8.07], "O68": [6.7, 3.29, 4.47], "O71": [8.4, 10.95, 6.96], "Ta78": [8.92, 4.22, 7.65], "Ta82": [7.41, 2.53, 2.87], "Ta85": [6.5, 4.24, 6.1], "Ta87": [8.93, 2.28, 11.05], "Ta92": [0.95, 5.8, 8.73], "Mg106": [8.05, 1.44, 7.88]}}]}